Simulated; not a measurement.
{"step": "Al(N(CH3)2)(EtCp)* → Al(N(CH3)2)* + (EtCp)*", "abbreviations": {"EtCp": "ethylcyclopentadienyl, C7H9"}, "face": "Ni₂Al₃(10-11)", "about": "Part of a network of reactions for the thermal atomic layer deposition of Ni2Al3 on itself. The slab was cut from the crystal at rev-vdW-DF2's lattice (a = 4.023, c = 4.895 Å), and is 8.5 Å thick, with its lowest 56% of atoms held and Al outermost. In rev-vdW-DF2 it had the lowest surface energy of 27 endings of 9 low-index faces that aren't polar, each in its smallest cell, at chemical potentials midway between those of the film's equilibria with its two neighbouring solids. In rev-vdW-DF2's tests of this slab with Cl, CO and an adatom, a finer k-mesh than the energies' moved an energy of adsorption by up to 0.01 eV (0.9%), a wider cell (where the site was the same) by 0.01 eV (0.9%), and more held layers by 0.04 eV (2.9%), where the percentages are of those energies' mean size.", "method": "Plane-wave PAW DFT in our DFT code. rev-vdW-DF2 made the structures and vibrations, from starts that learned potentials proposed, and r²SCAN+rVV10, optB88-vdW and RPBE are single points on those structures. optB88-vdW is close kin to rev-vdW-DF2, so their agreement shows little, and RPBE has no dispersion, so it binds large fragments too weakly. A star marks what is adsorbed. Each fragment is alone in its cell on a clean face, where a film that grows is crowded and rough. Energies are electronic, with no zero-point energy unless they say so. The slab is Al96Ni48, with its lowest 80 atoms held, in a cell of 1.93 nm² by 27.5 Å, with a dipole correction. Its k-mesh is 2×2 shifted for structures and 3×3 for energies, which are extrapolated from a Gaussian smearing of 0.2 eV. Each energy had a search for lower electronic states. rev-vdW-DF2's also tested for a magnet, and the other methods have spin only where it found one. Wavenumbers are with the slab held still, so by the reduced mass the stretch of a bond to one of its atoms is too low, by up to about half where that atom is much the lighter. Reactants and products are each at their lowest found, and apart, from runs that aren't among those timed here. Atoms count as bonded within 1.22 times the sum of their covalent radii plus 0.1 Å, and hollows of different stacking aren't told apart.", "search": "The learned potential PET-MAD began 32 scans, and refined the lowest, which it also tried at 24 other places. Another learned potential climbed from 32 copies of the lowest tops. DFT tried 4 of the lowest paths, and a lower one may exist. Moves between sites and conformers are taken to be faster than the step. One calculator jumped between all these structures, which is the likely cause of any warning on its trajectory's energy.", "known_errors": ["Against 15 barriers of small molecules on Ru, Rh, Ir and NiAl, derived from measurements (three are those of functionals that match molecular beams, one of them RPBE), the mean absolute error was 0.41 eV (46% of the mean size) in rev-vdW-DF2, 0.50 (55%) in r²SCAN+rVV10, 0.35 (39%) in optB88-vdW and 0.16 (18%) in RPBE. On average rev-vdW-DF2 put the 7 from the gas 0.56 eV (77%) too low, the 5 splittings on the surface 0.29 eV (31%) too low and the 3 recombinations 0.28 eV (22%) too high. In rev-vdW-DF2, 29 differences between them of over 0.2 eV (0.87 on average) were 58% off, and 86% had the right sign. So rev-vdW-DF2 missed our pass mark (0.2 eV and 25%, with differences under 50% off and 85% right in sign). RPBE met it. Trends between faces are barely tested. No measured case had a halogen, a precursor or a large ligand, or was on Mo or a silicide.", "In all 26 whole reactions that were checked against tabulated enthalpies (of metal halides, carbonyls and RuO₄), all four methods put the way from the gaseous precursor to the film too far uphill, by a mean 1.6 to 1.9 eV a molecule (47% to 57% of the mean size). Their spread doesn't show this error, and how it's shared among the steps is unknown.", "A random 162 steps were searched again on PET-MAD alone, about three times as hard and from another seed. In rev-vdW-DF2 its top was over 0.1 eV lower (about 14% of a typical barrier) in 24, and that much higher in 11. Only 10 of the lower ones were converged saddles that lead to the products, and those were at most 0.5 eV lower.", "As a test of the program alone, VASP made r²SCAN+rVV10 single points on the same structures for 1099 steps of smaller fragments without spin. Its barriers differed from our DFT code's by a mean 0.004 eV (0.6% of their mean size), and by at most 0.03."], "outcome": "The top is a saddle that was converged on DFT's forces, with a negative curvature along its mode. DFT relaxations from its two sides gave the structures before and after it. Those could stop at 0.05 eV/Å, so either may be a shelf and no true minimum.", "top_above_the_reactants_eV": {"rev-vdW-DF2": 0.39, "r²SCAN+rVV10": 0.46, "optB88-vdW": 0.47, "RPBE": 0.57, "range": "0.18 eV, 38% of their mean size (0.08 eV without RPBE)"}, "reaction_energy_eV": {"rev-vdW-DF2": -0.3, "r²SCAN+rVV10": -0.26, "optB88-vdW": -0.28, "RPBE": -0.26, "range": "0.04 eV, 15% of their mean size (0.04 eV without RPBE)", "signs": "agree"}, "rates": {"about": "By transition-state theory, at kT/h over the highest in free energy of the top and the two sides, with no tunnelling, diffusion or count of equivalent paths. Where two fragments meet, a constant is per site, and is to be multiplied by both coverages. The adsorbate's atoms vibrate harmonically on a rigid slab, with imaginary modes and those under 50 cm⁻¹ raised to that, which understates the entropy of what is loosely bound.", "°C": [200, 300, 400], "forward": {"rev-vdW-DF2_zero_point_change_to_the_top_eV": -0.01, "rev-vdW-DF2_prefactor_over_the_top_at_300_°C_per_s": "3.4e+12", "log10_rate_constant_per_s": {"rev-vdW-DF2": [8.4, 9.1, 9.7], "r²SCAN+rVV10": [7.7, 8.5, 9.1], "optB88-vdW": [7.6, 8.5, 9.1], "RPBE": [6.5, 7.6, 8.4], "range": [1.9, 1.5, 1.3], "range_without_RPBE": [0.8, 0.6, 0.6]}}, "backward": {"rev-vdW-DF2_zero_point_change_to_the_top_eV": -0.01, "rev-vdW-DF2_prefactor_over_the_top_at_300_°C_per_s": "5.6e+12", "log10_rate_constant_per_s": {"rev-vdW-DF2": [5.4, 6.7, 7.6], "r²SCAN+rVV10": [5.1, 6.4, 7.4], "optB88-vdW": [4.8, 6.2, 7.2], "RPBE": [4.0, 5.5, 6.6], "range": [1.4, 1.2, 1.0], "range_without_RPBE": [0.6, 0.5, 0.4]}}}, "in_rev-vdW-DF2": {"apart": {"Al(N(CH3)2)(EtCp)*": "Al to 4 Al; C to 1 Al (×2); N to 1 Al", "Al(N(CH3)2)*": "Al to 4 Al; N to 1 Al", "(EtCp)*": "C to 1 Al (×3)"}, "along_the_path": {"before": {"eV_against_the_top_on_the_structures_mesh": -0.15, "parting_Al1–C12_Å": 2.08, "bonded": "Al to 3 Al; C to 1 Al (×3); N to 1 Al"}, "top": {"eV_against_the_top_on_the_structures_mesh": 0.0, "parting_Al1–C12_Å": 2.68, "bonded": "Al to 4 Al; C to 1 Al (×3); N to 1 Al"}, "after": {"eV_against_the_top_on_the_structures_mesh": -0.12, "parting_Al1–C12_Å": 3.55, "bonded": "Al to 4 Al; C to 1 Al (×4); N to 1 Al"}}, "at_the_top": {"bonds_to_the_slab_Å": {"Al1–Al(s)": [2.59, 2.7, 2.81, 2.95], "C10–Al(s)": [2.07], "C12–Al(s)": [2.18], "C14–Al(s)": [2.07], "N22–Al(s)": [2.02]}, "own_bonds_Å": {"C2–C6": 1.54, "C6–C9": 1.5, "C9–C10": 1.48, "C10–C12": 1.57, "C12–C14": 1.57, "C9–C16": 1.38, "C14–C16": 1.48, "Al1–N22": 2.02, "C18–N22": 1.48, "N22–C23": 1.48}, "bader_charge_e": -2.3, "bader_charges_e": {"Al1": 0.67, "C2": 0.03, "C6": 0.05, "C9": -0.14, "C10": -0.55, "C12": -0.62, "C14": -0.54, "C16": -0.19, "C18": 0.3, "N22": -1.51, "C23": 0.28}, "work_function_eV": {"clean": 3.88, "with_it": 3.48}, "largest_move_of_a_slab_atom_Å": 0.42, "wavenumbers_cm-1": "61i 49 76 87 107 121 140 159 172 182 192 205 221 242 263 270 278 335 340 380 420 456 486 526 571 603 695 768 784 806 858 865 886 908 949 958 976 1012 1025 1034 1048 1075 1089 1116 1132 1161 1193 1200 1218 1231 1289 1305 1355 1378 1404 1416 1421 1427 1437 1444 1446 1451 1507 2760 2878 2879 2890 2939 2943 2944 2948 2951 2971 2975 3013 3015 3051 3061", "structure_Å": "Al1 0.00 0.00 1.87; C2 5.92 -1.60 4.54; H3 5.50 -0.58 4.62; H4 5.29 -2.27 5.14; H5 6.92 -1.58 4.98; C6 5.97 -2.06 3.08; H7 6.64 -1.38 2.51; H8 6.43 -3.06 3.02; C9 4.61 -2.08 2.45; C10 3.88 -0.84 2.08; H11 4.11 -0.01 2.78; C12 2.36 -1.25 2.02; H13 1.89 -0.93 2.98; C14 2.39 -2.82 2.00; H15 1.63 -3.28 2.65; C16 3.78 -3.17 2.36; H17 4.08 -4.18 2.65; C18 2.07 1.92 2.99; H19 1.96 1.48 4.00; H20 2.88 1.41 2.46; H21 2.35 2.98 3.10; N22 0.81 1.82 2.22; C23 -0.18 2.68 2.91; H24 0.13 3.74 2.84; H25 -0.26 2.40 3.98; H26 -1.18 2.58 2.46; Al(s) 1.79 -0.73 -0.02; Al(s) -1.00 -1.54 0.04; Al(s) 1.08 2.00 0.23; Al(s) -1.85 1.41 0.06; Al(s) 4.45 -0.30 0.16; Al(s) 2.07 -3.52 0.07"}}, "notes": ["Whatever has over nine atoms other than H is in a wider cell than the rest. Each energy is taken against its own cell's clean slab."], "run_times": ["a search for a fragment's poses with the learned potential PET-MAD (170 atoms): 2,068 s on 16 vCPUs (AMD EPYC).", "a search for a step's saddles with the learned potential PET-MAD (170 atoms): 3,193 s on 16 vCPUs (AMD EPYC).", "rev-vdW-DF2 search for a saddle and its ends in our DFT code, with the learned potential PET-MAD choosing the steps, 2 runs (170 atoms): 1,165 to 6,590 s each on 16 vCPUs (Intel Xeon).", "rev-vdW-DF2 relaxation of a slab in our DFT code (144 atoms): 128 s on 16 vCPUs (Intel Xeon).", "rev-vdW-DF2 single point on a slab in our DFT code, with a search for lower electronic states, 2 runs (144 atoms): 99 to 707 s each on 16 vCPUs (AMD EPYC, Intel Xeon).", "r²SCAN+rVV10 single point on a slab in our DFT code, with a search for lower electronic states, 2 runs (144 to 170 atoms): 380 to 683 s each on 16 vCPUs (Intel Xeon).", "optB88-vdW single point on a slab in our DFT code, with a search for lower electronic states, 2 runs (144 to 170 atoms): 102 to 164 s each on 16 vCPUs (AMD EPYC, Intel Xeon).", "RPBE single point on a slab in our DFT code, with a search for lower electronic states, 2 runs (144 to 170 atoms): 76 to 202 s each on 16 vCPUs (AMD EPYC, Intel Xeon).", "searches for saddles and their ends with a learned potential, and not DFT (170 atoms): 19 s on one shared H100.", "a run of our DFT code that needed more memory (170 atoms): 302 s on 16 vCPUs (AMD EPYC).", "rev-vdW-DF2 single point on a slab in our DFT code, with a search for lower electronic states (170 atoms): 563 s on 32 vCPUs (Intel Xeon).", "rev-vdW-DF2 force constants of an adsorbate by finite differences in our DFT code, 5 runs (170 atoms): 944 to 1,998 s each on 16 vCPUs (AMD EPYC, Intel Xeon)."]}